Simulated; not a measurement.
{"formula": "Hf4ZnC2N", "space_group": "R-3m", "property": "optical response and colour of a metal", "method": {"name": "r²SCAN", "program": "dft", "known_error": "In our tests on 21 metals, its reflectance near 633 nm missed the measured one by 4 percentage points in the median, but by 19 to 28 in copper, TiN and AuAl₂, and in an earlier test by 38 in VN."}, "notes": ["The spectrum is that of independent particles, without local fields or spin–orbit coupling. The free electrons' damping isn't calculated, but taken as 0.1 eV. The transitions between bands are smeared by 0.1 eV, and their lifetimes, which would smooth peaks and dips, are left out.", "A reflectance is a flat surface's at normal incidence, and the colour is that of its mirror reflection in daylight. They and ε are means over polarisations. The film is free-standing and has that mean ε, and the sunlight is AM1.5G. The sphere is far smaller than the wavelength, and a value for a range is a mean over photon energy. The dip is the lowest clear local minimum from 390 to 750 nm, and its place is only rough.", "The lowest plasmon is taken as the first energy at which ε₁ rises through zero with an ε₂ under 2, or under 5 if that zero is sharp. The strongest peak of energy loss can lie far higher. Over 8 eV ε₁ often grazes zero, so the plasmon can be many eV wide, and another zero could have counted. Its energy hasn't been tested against measurement."], "values": {"unscreened_plasma_energy_of_free_electrons_eV": 3.13, "least_unscreened_plasma_energy_over_polarisations_eV": 2.55, "polarisation_of_plasmon_and_onset": "across c", "lowest_plasmon_eV": 17.46, "interband_onset_eV": null, "reflectance_percent": {"450 nm": 49, "550 nm": 45, "633 nm": 45, "650 nm": 45}, "permittivity_at_633_nm": {"ε1": 5.4, "ε2": 16}, "dip_in_reflectance": {"wavelength_nm": 510, "reflectance_percent": 43}, "interband_ε2": {"0.5 eV": 27, "0.75 eV": 42, "1 eV": 23, "1.25 eV": 20, "1.5 eV": 19, "2 eV": 16, "3 eV": 14, "5 eV": 8.0}, "colour_CIELAB": {"L*": 73, "a*": 3, "b*": -3, "C*": 4}, "sunlight_absorbed_by_an_opaque_piece_percent": 50, "daylight_through_a_10_nm_film_percent": 29, "width_of_hyperbolic_range_eV": 0.0, "absorption_of_a_small_sphere_in_water_um2_per_um3": {"400 to 700 nm": 14, "700 to 1350 nm": 6.2}, "mean_interband_ε2_from_800_to_2500_nm": 28}, "structure": {"cell": {"a": 3.25, "c": 36.529}, "sites": [["Hf", "6c", 0, 0, 0.1295], ["Hf", "6c", 0, 0, 0.3923], ["Zn", "3a", 0, 0, 0], ["C", "6c", 0, 0, 0.2392], ["N", "3b", 0, 0, 0.5]], "relaxed_in": "r²SCAN", "starting_structure": "a calculated one, made by putting other elements into a structure from the Materials Project or the Crystallography Open Database and relaxing it with the learned potential PET-OMat"}, "ground_state": {"method": "r²SCAN", "program": "dft", "energy_above_hull_meV_per_atom": 31, "magnetic_order": "none"}, "notes_on_the_results": {"notes": ["The free electrons' plasma energy is 3.13 eV (3.4 across c and 2.5 along c). The plasmon is given for light polarised across c, where the crystal conducts best. That polarisation's ε₁ first rises through zero at 0.52 eV, but with an ε₂ of 33 that is too damped to count as a plasmon. The lowest zero that is sharp, or has little loss, is the plasmon at 17.46 eV.", "Up to 8 eV, the mean ε₂ of the transitions between bands has a local peak of 48 at 0.7 eV. For light polarised across c, the ε₂ of the transitions between bands is already over 1 at 0.3 eV, the lowest energy that is looked at, so no onset is given. A clear window, in which it stays under 1 just above the plasmon, is looked for only where the plasmon lies under 5 eV.", "At 633 nm, depending on the polarisation, it reflects 48% across c and 40% along c, a contrast of 7 points by the unrounded values.", "The absorption of a small sphere of it in water has no strong, clear peak between 0.5 and 5 eV, but rises to 48 μm² per μm³ by 5 eV. The sphere's plasmon needs ε₁ near −3.5 and a small ε₂.", "From 0.97 eV to 1.63 eV, ε₁ is negative for one polarisation and positive for another, and that is the widest of several such stretches. But to count as hyperbolic it has to be larger in size than ε₂ in both, and no such range is 0.05 eV wide. Within that stretch it comes nearest at 1.32 eV, where ε is 9.2 + 18i across c and −5.4 + 21i along c."]}, "run_times": {"this_property": ["r²SCAN single point with independent-particle optics (8 atoms, 675 k-points, 120 bands, k·p interpolation between the k-points): 69 s on 4 vCPUs (AMD EPYC)."]}}